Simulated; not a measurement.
{"formula": "YMgAlS4", "space_group": "Imma", "property": "electronic permittivity and Born charges", "method": {"name": "HSE06 perturbation theory, with the ions held, on the structure from r²SCAN", "program": "dft", "known_error": "In our tests of HSE06 on 19 crystals without moments, the electronic permittivity was typically 2% from the measured one, and at worst 35% too low."}, "notes": ["The indices and the reflectance, at normal incidence, hold well below the gap and above the vibrations, and the polarisability is by Clausius and Mossotti's relation. A single permittivity is a mean over directions, and the single index and the reflectance follow from the mean electronic permittivity. The principal indices are listed lowest first, and the birefringence is their spread.", "Tensors have x along a and y in the plane of a and b, and a Born tensor is that of the atom at its site's listed position, with a row for each direction of the field. An element's sites are numbered in the structure's order.", "The structure's stability wasn't tested in HSE06.", "The remaining notes are on the crystal's structure and ground state.", "The gap in r²SCAN is typically 20 to 30% too narrow, by our tests."], "caution": "Some of these results are doubtful; see the notes after them.", "structure": {"cell": {"a": 7.511, "b": 7.547, "c": 10.607}, "sites": [["Y", "4a", 0, 0, 0], ["Mg", "4c", 0.25, 0.25, 0.25], ["Al", "4e", 0, 0.25, 0.6297], ["S", "8h", 0, 0.0063, 0.2549], ["S", "8i", 0.2427, 0.25, 0.4975]], "relaxed_in": "r²SCAN", "starting_structure": "a calculated one from the Alexandria database"}, "values": {"electronic_permittivity": 5.1, "refractive_index": 2.26, "principal_refractive_indices": [2.249, 2.256, 2.269], "birefringence": 0.02, "reflectance_below_the_gap": 0.149, "electronic_polarisability_Å3_per_formula_unit": 20.7, "electronic_permittivity_tensor": [[5.06, 0, 0], [0, 5.15, 0], [0, 0, 5.09]], "born_charges_e": [{"site": "Y", "mean": 3.7, "tensor": [[3.5, 0, 0], [0, 3.87, -0.15], [0, -0.13, 3.74]]}, {"site": "Mg", "mean": 2.31, "tensor": [[2.24, 0, 0.12], [0, 2.42, 0], [0.13, 0, 2.28]]}, {"site": "Al", "mean": 3.13, "tensor": [[3.28, 0, 0], [0, 2.98, 0], [0, 0, 3.12]]}, {"site": "S1", "mean": -2.23, "tensor": [[-1.6, 0, 0], [0, -2.56, 0.72], [0, 0.62, -2.53]]}, {"site": "S2", "mean": -2.34, "tensor": [[-2.91, 0, 0.67], [0, -2.07, 0], [0.75, 0, -2.04]]}]}, "ground_state": {"method": "r²SCAN", "program": "dft", "energy_above_hull_meV_per_atom": 63, "magnetic_order": "none"}, "notes_on_the_results": {"notes": ["Those differ slightly, which adds to the error of any difference between the runs, and can by itself fail a check.", "The field's k-mesh was a little too coarse. So HSE06's response is corrected by two thirds of the change that r²SCAN shows from that mesh to a converged one, since HSE06's electronic permittivity changed by about that share in our tests. Uncorrected, the mean electronic permittivity is 4.99."]}, "run_times": {"this_property": ["HSE06 single point (14 atoms, 16 k-points): 15 s on 16 vCPUs (Intel Xeon).", "HSE06 DFPT permittivity and Born charges with their ground state (14 atoms, 16 k-points): 14 min on 16 vCPUs (Intel Xeon).", "r²SCAN DFPT permittivity and Born charges with their ground state (14 atoms, 16 k-points): 2.6 min on 4 vCPUs (Intel Xeon).", "r²SCAN DFPT permittivity and Born charges with their ground state (14 atoms, 48 k-points, further k-points of its own for the field's response): 21 s on 16 vCPUs (AMD EPYC).", "Together these used 3.9 vCPU-hours."]}}